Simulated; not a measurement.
{"formula": "SrNi4Sn2", "space_group": "I4/mcm", "property": "Mössbauer parameters", "of": {"nucleus": "119Sn"}, "method": {"name": "r²SCAN", "program": "dft", "known_error": "In our tests its isomer shifts missed 27 measured ones by 0.12 mm/s on average, and its splittings were typically a quarter off, and too large for tin(II)."}, "notes": ["The parameters are for atoms at rest. Velocities are for the γ ray of 23.87 keV. The splitting has the sign of eQVzz, for the excited level's tabulated quadrupole moment Q of −132 mb (Stone, IAEA, INDC(NDS)-0833, 2021).", "The isomer shift is against CaSnO₃ or SnO₂, from the density at the nucleus by a straight line that is fitted to the measured shifts of 27 sites. How well it ranks similar crystals hasn't been tested.", "Spin–orbit coupling is left out, which can move the gradients at and beside Sn. In our tests it moved some heavy elements' by next to nothing, and Bi's in Bi₂Se₃ by over half."], "structure": {"cell": {"a": 7.839, "c": 7.718}, "sites": [["Sr", "4a", 0, 0, 0.25], ["Ni", "16l", 0.1345, 0.6345, 0.1615], ["Sn", "8h", 0.3392, 0.8392, 0]], "relaxed_in": "r²SCAN", "starting_structure": "a calculated one from the Materials Project"}, "values": {"sites": {"Sn": {"isomer_shift_mm_per_s": 1.5, "quadrupole_splitting_mm_per_s": -0.88, "Vzz_1e21_V_per_m2": 9.99, "asymmetry": 0.63, "Vzz_axis": "at right angles to c"}}}, "ground_state": {"method": "r²SCAN", "program": "dft", "energy_above_hull_meV_per_atom": 17, "magnetic_order": "none"}, "notes_on_the_results": {"notes": ["By Löwdin's projections, Sn's valence shell holds 1.37 s and 3.12 p electrons, of which the p orbital along the axis of Vzz holds 1.00 electrons, and the two across it 1.06 each on average. These counts move charge from anions to cations, so they compare only between sites with like neighbours, and to about 0.03 electron. In our tests an imbalance of under 0.2 electron followed the gradient poorly. In a few test crystals an s electron was worth about +3.6 mm/s of shift, and a p electron −0.4."]}, "run_times": {"this_property": ["r²SCAN single point with electric field gradients (14 atoms, 768 k-points): 18 s on 16 vCPUs (AMD EPYC).", "r²SCAN single point with electric field gradients (14 atoms, 8×8×8 k-mesh): 39 s on 4 vCPUs (AMD EPYC).", "r²SCAN single point (14 atoms, 8×8×8 k-mesh): 58 s on 4 vCPUs (AMD EPYC).", "Together these used 11 vCPU-minutes."]}}